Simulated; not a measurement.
{"formula": "LiRuCl2F4", "space_group": "P-42_1m", "property": "band gap", "method": {"name": "HSE06, without phonons or spin–orbit coupling", "program": "dft", "known_error": "In our one test on a magnet of a 4d or 5d metal HSE06's gap was about 2 eV wider than the measured one, and in 44 magnetic insulators of 3d metals it missed by 0.7 eV on average."}, "notes": ["Whether the gap is direct is judged in the zone of the magnetic cell, which is twice as large as the crystal's primitive cell and folds its bands.", "The remaining notes are on the crystal's structure and ground state.", "r²SCAN+rVV10 can choose the wrong magnetic order, or give one to a crystal that really has none."], "caution": "The crystal's structure or ground state is in some doubt; see the notes after the results.", "structure": {"cell": {"a": 4.833, "c": 10.116}, "sites": [["Li", "2c", 0, 0.5, 0.0811], ["Ru", "2c", 0, 0.5, 0.7795], ["Cl", "4e", 0.2315, 0.7315, 0.6272], ["F", "4e", 0.1896, 0.6896, 0.9234], ["F", "4e", 0.225, 0.725, 0.2051]], "relaxed_in": "r²SCAN+rVV10", "starting_structure": "a calculated one, made by putting other elements into a structure from the Materials Project or the Crystallography Open Database and relaxing it with the learned potential PET-OMat"}, "values": {"band_gap_eV": 2.17, "gap_type": "indirect", "least_direct_gap_eV": 2.21}, "ground_state": {"method": "r²SCAN+rVV10", "program": "dft", "energy_above_hull_meV_per_atom": 1, "band_gap_eV": 1.25, "magnetic_order": "antiferromagnetic"}, "notes_on_the_results": {"notes": ["The remaining notes are on the crystal's structure and ground state.", "The ground state leaves out spin–orbit coupling, which is strong on Ru, and can change or remove the moments, and with them the order and any gap."]}, "run_times": {"this_property": ["HSE06 single point with band energies (32 atoms, 18 k-points, bands at 8 k-points, spin-polarised): 67 s on 16 vCPUs (AMD EPYC)."]}}